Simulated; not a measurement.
{"formula": "Y2FeCoSi2", "space_group": "P-4m2", "property": "Bader charges", "method": {"name": "r²SCAN, with Bader's analysis of the density", "program": "our DFT code", "known_error": "In our tests on over 100 crystals, our DFT code's and VASP's mean charges of an element differed by 0.01 e in the median, and by about 0.3 e at most, in perchlorates, where our DFT code's match a calculation with all the electrons."}, "notes": ["A Bader charge is not an oxidation state: in a salt it's usually smaller, and in an alloy it also counts how the atoms share the space.", "Our own script averages the atoms' charges, and gives any maximum of the density on a bond between two like atoms of a non-metal or metalloid to those atoms.", "Electrons between the atoms, as in an electride, count as an atom's unless the density has a maximum there.", "The remaining notes are on the crystal's structure and ground state.", "r²SCAN puts the magnetic metals Cr, Fe and Co too low in energy beside many of their compounds, so one that has been made can seem unstable, most of all where that element is among its competing phases.", "r²SCAN can give a metal moments that are too large, or that the real one lacks, and can choose the wrong order."], "values": {"mean_charges_e": {"Y": 1.54, "Fe": -0.44, "Co": -0.6, "Si": -1.01}, "mean_basin_volumes_Å3": {"Y": 16.8, "Fe": 13.7, "Co": 13.9, "Si": 22.4}}, "structure": {"cell": {"a": 4.023, "c": 6.545}, "sites": [["Y", "2g", 0, 0.5, 0.3194], ["Fe", "1a", 0, 0, 0], ["Co", "1b", 0.5, 0.5, 0], ["Si", "2g", 0, 0.5, 0.8163]], "relaxed_in": "r²SCAN", "starting_structure": "a calculated one from the Open Quantum Materials Database"}, "ground_state": {"method": "r²SCAN", "program": "our DFT code", "energy_above_hull_meV_per_atom": 44, "magnetic_order": "ferrimagnetic"}, "run_times": {"this_property": ["Our DFT code, r²SCAN single point with Bader charges (6 atoms, 864 k-points, spin-polarised): 2.1 min on 4 vCPUs (AMD EPYC)."]}}